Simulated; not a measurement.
{"formula": "KBrO4", "space_group": "Pnma", "property": "surface energy and band edges", "of": {"face": "(0 0 1)", "termination": "BrO2, with K at 0.19 Å beneath it as cut"}, "method": {"name": "r²SCAN on a slab, with HSE06 for the band edges that are marked so", "program": "dft"}, "notes": ["The cut breaks 11.4 K–O (2.91 to 2.92 Å) and 7.6 Br–O (1.63 Å) bonds per nm², for the two new faces together.", "The slab is bare and stoichiometric. A learned potential (PET-OMat) chose its cut and starting positions, from which r²SCAN relaxed it, with its middle held.", "The remaining notes are on the crystal's structure and ground state.", "The gap in r²SCAN is typically 20 to 30% too narrow, by our tests."], "caution": "Some of these results are doubtful; see the notes after them.", "values": {"surface_energy_J_per_m2": null, "ionisation_energy_eV": null, "electron_affinity_eV": null}, "structure": {"cell": {"a": 8.926, "b": 5.881, "c": 7.492}, "sites": [["K", "4c", 0.1779, 0.25, 0.1615], ["Br", "4c", 0.0719, 0.25, 0.6845], ["O", "4c", 0.2125, 0.25, 0.5474], ["O", "4c", 0.4149, 0.25, 0.9235], ["O", "8d", 0.0815, 0.0259, 0.8111]], "relaxed_in": "r²SCAN", "starting_structure": "a measured one from the Crystallography Open Database", "slab": {"atoms": 72, "thickness_A": 22.5, "surface_cell": {"a": 5.88, "b": 8.93, "gamma": 90.0}}}, "ground_state": {"method": "r²SCAN", "program": "dft", "energy_above_hull_meV_per_atom": 260, "magnetic_order": "none"}, "notes_on_the_results": {"notes": ["Relaxing forms new O–O bonds of 1.25 Å, as in O₂ or its anion, but the run has none of the spin that those have. So its figures are unreliable, and none is given as a value."], "on_the_method": {"known_error": "None applies, since it gives no value."}}, "run_times": {"this_property": ["The learned potential PET-OMat, first guess at the structure, which DFT may not use (24 atoms): 9 s on 4 vCPUs (Intel Xeon).", "The learned potential PET-OMat, screening and relaxations of candidate slabs, 3 runs (at most 128 atoms): from 2.9 min (1 face) to 7.2 min (12 faces) on 16 vCPUs, summing to 14 min.", "r²SCAN relaxation in a fixed cell, 12 runs (cell with vacuum): from 13 s (48 atoms, 6 k-points, 4 steps) to 4.7 min (120 atoms, 20 k-points, 6 steps) on 16 vCPUs, summing to 14 min.", "r²SCAN single point, 16 runs: from 10 s (48 atoms, 12 k-points, cell with vacuum) to 8.3 min (120 atoms, 48 k-points, cell with vacuum) on 16 vCPUs, summing to 18 min.", "r²SCAN single point, 3 runs: from 14 s (24 atoms, 36 k-points) to 50 s (48 atoms, 6 k-points, cell with vacuum) on 4 vCPUs (Intel Xeon), summing to 83 s.", "r²SCAN single point with band energies, 5 runs (cell with vacuum): from 38 s (72 atoms, 12 k-points, bands at 22 k-points) to 7.6 min (120 atoms, 48 k-points, bands at 14 k-points) on 16 vCPUs, summing to 15 min.", "r²SCAN single point with band energies, 2 runs (24 atoms, bands at 1 k-point): 11 s (16 k-points) and 13 s (24 k-points) on 4 vCPUs (Intel Xeon).", "HSE06 single point with band energies (24 atoms, 16 k-points, bands at 2 k-points): 29 s on 16 vCPUs (AMD EPYC).", "HSE06 single point, 5 runs (cell with vacuum): from 57 s (48 atoms, 6 k-points) to 6.6 min (72 atoms, 6 k-points) on 16 vCPUs (Intel Xeon), summing to 16 min.", "Together these used 20 vCPU-hours.", "These runs were for 5 cuts of its faces together."]}}